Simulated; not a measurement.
{"material": "amorphous SiO₂", "defect": "S in place of O", "method": "These results are calculated by density functional theory, in the hybrid HSE06 unless a key names another functional. The film is modelled by 6 periodic cells, with no surface, which were chosen from 12 for a low energy, a wide gap and few dangling bonds. First the learned potential PET-MAD-S 1.6 quenched them from the melt at about 80 K/ps, with springs to keep hot anions from pairing. r²SCAN then aged each by keeping whichever of over 100 local disturbances lowered it, and r²SCAN+rVV10 relaxed it to zero stress. Plain r²SCAN then relaxed its atoms once more. Each site is a random O atom of a cell. The film only relaxes about the defect, and isn't melted or annealed with it, so an impurity that was there during growth may be bonded otherwise. Our plane-wave PAW DFT code relaxed each charge at fixed volume and spin, first in r²SCAN (500 eV) from distorted starts and from the neighbouring charges' structures, and then in HSE06 (450 eV) from the best of those, at the k-point (¼, ¼, ¼), with Γ too for the band edges. Spin–orbit coupling and zero-point motion are left out. Charged cells have Kumagai and Oba's correction, and vertical levels that of Gake et al., both in our own code, with the film's dielectric constants from perturbation theory in r²SCAN, at Γ in one to three of its cells.", "known_error": "In our tests, mostly on vacancies, H and main-group guests in oxides and nitrides, a site's thermodynamic level in HSE06 moved by 0.05 eV in VASP at the same structures (root mean square), by 0.2 in a cell four times as large, and by 0.2 with 60% more starts, which moved a mean of six sites by 0.1. Most hardly moved, and a few by 1 eV or more. Those starts moved HSE06's vertical levels by 0.4 eV, and formation energies in both HSE06 and r²SCAN by 0.2, apart from two sites in Si₃N₄. Where we compared them, HSE06's gaps of such cells lay from about 1.5 eV under measured ones (SiO₂ and AlN) to about 1 over (Nb₂O₅), so whether a level near an edge is in a real film's gap isn't settled.", "check_against_measurements": "In HSE06, eleven vertical levels in amorphous oxides were 0.9 eV from measured absorption, photoemission and detrapping energies (root mean square), which misses our bar of 0.6, though an absorption also has the attraction that these leave out. The error in a change was 1.2 eV, against 2.1 for predicting none. HSE06's thermodynamic levels in two silicate glasses failed against redox potentials in melts: under 80% of pairs were in order, and changes were worse than predicting none. A melt compensates each charge and these cells don't, and the errors follow the defect's charge, by about 1 eV for each unit.", "warnings": ["Some of these results are doubtful; see the notes after them."], "definitions": "A level is the Fermi level at which two relaxed charges are equal in energy, whatever barrier lies between them. A vertical level keeps the atoms of its first charge, and has no attraction between electron and hole. Each method's edges are its own highest filled and lowest empty levels of the same cell with nothing added. They can be tail states, and they and the film's own traps can lie on the miscoordinated atoms that a fast quench leaves. U is the level at which a charge gains an electron less that at which it loses one. It is given only at sites where every carrier is on or beside the defect, so its mean needn't be the difference of the mean levels. A carrier counts as spread if under about half of it lies in a sphere of 15 atoms' volume. So small a cell can't hold a shallow, hydrogen-like state. A state with no unpaired electron is spin-restricted. Each method has its own state of each charge, which is the lowest that it found, except that one with a spread carrier has to be 0.7 eV lower to count, and one with a carrier trapped elsewhere 0.5 eV. Charges that weren't tried can be lower, as the film itself can trap further carriers. A bond is any contact within 0.45 Å of the covalent radii's sum that no third atom bridges at over 80°. Formation energies have the Fermi level at the method's own valence edge, and exchange atoms with orthorhombic S₈ and O₂ molecules. They leave out what the glass itself gained, where undoing the defect shows a gain. An atom's spin or share is that in its Voronoi cell.", "charges_tried": ["+2", "+1", "0", "−1"], "site": "4 of 6", "place_angstrom": [4.7, 5.42, 4.09], "bonds_of_the_O_that_was_there_in_r2scan": "Si at 1.61, Si at 1.62 Å", "the_host_cells_atoms_by_number_of_bonds_in_r2scan": {"O": {"2": 72}, "Si": {"4": 36}}, "structure_before_relaxing_made_from_the_r2scan_host": {"lattice_angstrom": [[11.41, 0.223, 0.147], [0.223, 12.046, -0.093], [0.147, -0.094, 12.041]], "positions_angstrom": {"O1": [6.45, 6.72, 9.76], "O2": [2.23, 5.91, 9.3], "O3": [4.02, 2.93, 5.45], "O4": [10.4, 8.56, 7.47], "O5": [5.74, 7.65, 3.22], "O6": [7.11, 5.96, 4.76], "O7": [0.32, 7.21, 5.34], "O8": [8.82, 6.35, 10.98], "O9": [1.37, 2.46, 5.57], "O10": [2.19, 7.84, 0.59], "O11": [10.82, 7.59, 9.81], "O12": [8.54, 3.82, 3.38], "O13": [9.56, 9.75, 0.67], "O14": [0.62, 6.13, 2.06], "O15": [2.11, 3.49, 10.1], "O16": [2.99, 0.72, 0.73], "O17": [9.32, 1.79, 11.4], "O18": [7.53, 3.39, 10.34], "O19": [2.1, 5.39, -0.1], "O20": [8.38, 8.29, 9.2], "O21": [4.98, 0.57, 4.84], "O22": [0.73, 9.84, 1.33], "O23": [10.17, 10.09, 9.67], "O24": [11.16, 5.97, 7.54], "O25": [3.62, 11.52, 2.97], "O26": [10.0, 3.88, 6.52], "O27": [7.49, 8.54, 4.92], "O28": [10.43, 8.42, 2.69], "O29": [8.2, 3.86, 0.78], "O30": [3.13, 5.92, 2.19], "O31": [2.86, -0.24, 10.22], "O32": [2.95, 11.1, 7.57], "O33": [11.42, 5.29, 10.76], "O34": [10.65, 7.32, 0.34], "O35": [8.27, 2.16, 5.46], "O36": [7.47, 8.48, 11.68], "O37": [3.11, 10.21, 0.08], "O38": [9.35, 5.94, 2.15], "O39": [6.85, 1.59, 12.06], "O40": [8.44, 2.44, 8.03], "O41": [0.8, 11.22, 8.96], "O42": [5.89, 10.27, 3.75], "O43": [2.76, 7.3, 4.4], "O44": [5.35, 11.64, 11.32], "O45": [9.19, 6.81, 5.99], "O46": [11.1, 11.71, 11.49], "O47": [2.26, 4.69, 4.49], "O48": [6.73, 4.58, 8.16], "O49": [2.59, 4.38, 7.09], "O50": [1.54, 11.88, 5.49], "O51": [7.61, 9.15, 2.22], "O52": [5.39, 0.44, 1.81], "O53": [3.8, 2.08, 2.99], "O54": [6.28, 2.6, 3.87], "O55": [11.81, 1.99, 10.95], "O56": [10.29, 11.2, 2.79], "O57": [11.46, 3.49, 8.66], "O58": [3.84, 10.42, 5.31], "O59": [6.74, 5.4, 2.25], "O60": [1.11, 9.35, 10.81], "O61": [11.14, 1.33, 4.03], "O62": [2.44, 7.03, 6.97], "O63": [10.72, 1.42, 1.46], "O64": [1.68, 9.3, 5.96], "O65": [1.8, 1.4, 8.53], "O66": [9.22, 4.8, 8.84], "O67": [4.54, 5.96, 8.07], "O68": [8.6, 1.27, 3.06], "O69": [7.46, 11.13, 0.4], "O70": [6.77, 7.05, 7.12], "O71": [10.57, 1.37, 6.57], "Si72": [7.89, 2.45, 3.93], "Si73": [8.23, 4.77, 2.11], "Si74": [3.82, 0.72, 2.11], "Si75": [6.12, 0.23, 0.39], "Si76": [1.97, 6.35, 1.17], "Si77": [8.0, 2.65, 11.69], "Si78": [2.95, 5.78, 7.85], "Si79": [3.76, 11.54, 11.54], "Si80": [0.41, 1.15, 5.37], "Si81": [2.25, 11.88, 8.77], "Si82": [7.95, 3.77, 8.85], "Si83": [1.83, 7.72, 5.65], "Si84": [2.46, 10.69, 6.08], "Si85": [10.61, 7.2, 6.61], "Si86": [1.05, 2.46, 9.49], "Si87": [10.56, 6.99, 1.92], "Si88": [4.66, 11.19, 4.19], "Si89": [10.52, 4.55, 7.9], "Si90": [2.54, 3.59, 5.66], "Si91": [7.95, 9.63, 0.71], "Si92": [9.93, 8.66, 9.0], "Si93": [10.43, 6.55, 10.97], "Si94": [10.15, 0.79, 2.86], "Si95": [11.5, 10.68, 10.33], "Si96": [10.6, 9.87, 1.92], "Si97": [6.05, 6.09, 3.54], "Si98": [10.74, 1.23, 11.89], "Si99": [1.75, 9.32, 0.18], "Si100": [3.17, 5.84, 3.8], "Si101": [6.7, 8.92, 3.54], "Si102": [7.73, 7.46, 10.43], "Si103": [1.66, 4.98, 10.49], "Si104": [4.8, 2.09, 4.31], "Si105": [9.32, 2.41, 6.65], "Si106": [7.63, 7.13, 5.74], "Si107": [6.13, 6.09, 8.27], "S108": [4.7, 5.42, 4.09]}}, "gap_in_hse06_ev": 7.47, "gap_in_r2scan_ev": 6.37, "levels": [{"charges": "+2/+1", "above_valence_edge_in_hse06_ev": 1.55, "below_conduction_edge_in_hse06_ev": 5.92, "above_valence_edge_in_r2scan_ev": 0.44}, {"charges": "+1/0", "above_valence_edge_in_hse06_ev": 1.35, "below_conduction_edge_in_hse06_ev": 6.12, "above_valence_edge_in_r2scan_ev": 0.57}, {"charges": "0/−1", "above_valence_edge_in_hse06_ev": 7.54, "below_conduction_edge_in_hse06_ev": -0.07, "above_valence_edge_in_r2scan_ev": 6.57, "notes_on_hse06": ["Here it lies above the conduction edge, so charge −1 is at best metastable."]}, {"charges": "+2/0", "above_valence_edge_in_hse06_ev": 1.45, "below_conduction_edge_in_hse06_ev": 6.02, "above_valence_edge_in_r2scan_ev": 0.51}], "vertical_levels": [{"from_charge": "+2", "to_charge": "+1", "above_valence_edge_in_hse06_ev": 4.63, "below_conduction_edge_in_hse06_ev": 2.84}, {"from_charge": "+1", "to_charge": "0", "above_valence_edge_in_hse06_ev": 2.65, "below_conduction_edge_in_hse06_ev": 4.82}, {"from_charge": "0", "to_charge": "+1", "above_valence_edge_in_hse06_ev": 0.25, "below_conduction_edge_in_hse06_ev": 7.23}, {"from_charge": "−1", "to_charge": "0", "above_valence_edge_in_hse06_ev": 5.03, "below_conduction_edge_in_hse06_ev": 2.44}], "u_by_charge_in_hse06_ev": {"+1": -0.2, "0": 6.19}, "states_in_hse06": [{"charge": "+2", "unpaired_electrons": 0, "carriers": "on or beside the defect", "lowest_of_the_charges_tried_at_fermi_levels": "below 1.45 eV", "formation_energy_in_r2scan_ev": 3.46, "correction_included_in_hse06_ev": 1.67, "bonds_of_the_added_S": "O at 1.74, Si at 2.17 Å", "new_bonds_between_anions": ["O30–S108 at 1.74 Å"], "unpaired_electrons_tried_in_either_method": [0, 2], "starts": {"HSE06": 1, "r²SCAN": 12}, "largest_force_ev_per_angstrom": 0.043, "relaxed_positions_of_atoms_that_moved_over_0.15_angstrom": {"O1": [6.53, 6.64, 9.87], "O3": [3.93, 3.1, 5.26], "O4": [10.11, 8.43, 7.49], "O5": [5.65, 7.76, 3.04], "O6": [6.63, 5.98, 4.71], "O7": [0.17, 7.18, 5.44], "O8": [8.94, 6.44, 11.2], "O10": [2.44, 7.95, 0.52], "O13": [9.6, 9.59, 0.73], "O14": [1.02, 6.32, 2.29], "O16": [3.09, 0.79, 0.6], "O18": [7.47, 3.33, 10.47], "O20": [8.36, 8.36, 9.44], "O21": [4.74, 0.59, 4.86], "O23": [10.28, 10.12, 9.55], "O24": [10.95, 5.94, 7.57], "O26": [9.86, 3.84, 6.61], "O27": [7.28, 8.47, 4.96], "O28": [10.58, 8.4, 2.75], "O29": [8.41, 3.84, 0.84], "O30": [3.26, 6.03, 2.3], "O31": [3.09, -0.17, 10.08], "O34": [11.04, 7.18, 0.46], "O36": [7.41, 8.41, 11.88], "O37": [3.18, 10.32, 0.0], "O38": [9.9, 5.68, 2.3], "O39": [6.99, 1.59, 12.3], "O41": [0.94, 11.27, 8.99], "O43": [2.41, 7.44, 4.37], "O44": [5.52, 11.69, 11.3], "O45": [9.01, 6.7, 5.81], "O47": [2.04, 4.73, 4.38], "O48": [6.66, 4.51, 8.29], "O49": [2.57, 4.51, 6.97], "O51": [7.66, 9.23, 2.38], "O58": [3.62, 10.35, 5.16], "O59": [7.35, 5.82, 2.18], "O64": [1.47, 9.38, 6.09], "O66": [9.16, 4.68, 8.99], "Si73": [8.55, 4.74, 2.17], "Si76": [2.2, 6.49, 1.0], "Si79": [3.91, 11.63, 11.43], "Si82": [7.87, 3.68, 8.96], "Si83": [1.62, 7.83, 5.79], "Si85": [10.35, 7.1, 6.61], "Si87": [10.77, 6.99, 2.03], "Si88": [4.5, 11.21, 4.15], "Si89": [10.41, 4.49, 7.99], "Si97": [6.17, 6.25, 3.19], "Si99": [1.85, 9.43, 0.12], "Si100": [2.12, 6.09, 3.61], "Si102": [7.75, 7.44, 10.61], "Si106": [7.42, 7.03, 5.71], "S108": [4.65, 4.98, 2.28]}}, {"charge": "+1", "unpaired_electrons": 1, "carriers": "on or beside the defect", "formation_energy_in_r2scan_ev": 3.9, "correction_included_in_hse06_ev": 0.49, "bonds_of_the_added_S": "Si at 2.17, Si at 2.18 Å", "atoms_with_most_spin": [{"atom": "S108", "spin": 0.76}, {"atom": "O3", "spin": 0.12, "from_the_added_atom_angstrom": 2.6, "bonds": "Si at 1.64, Si at 1.66 Å"}], "other_minima": [{"uncorrected_energy_over_this_in_hse06_ev": 0.19, "unpaired_electrons": 1}], "unpaired_electrons_tried_in_either_method": [1], "starts": {"HSE06": 2, "r²SCAN": 12}, "largest_force_ev_per_angstrom": 0.015, "relaxed_positions_of_atoms_that_moved_over_0.15_angstrom": {"O3": [3.94, 3.03, 5.28], "O6": [7.43, 6.13, 4.57], "O17": [9.29, 1.66, 11.34], "O21": [4.83, 0.57, 4.81], "O27": [7.38, 8.66, 4.96], "O29": [8.32, 3.8, 0.71], "O38": [9.49, 5.83, 2.15], "O42": [5.77, 10.29, 3.66], "O43": [2.6, 7.36, 4.35], "O45": [9.15, 6.98, 6.13], "O46": [11.26, 11.71, 11.53], "O47": [2.05, 4.68, 4.46], "O58": [3.72, 10.39, 5.2], "O59": [6.86, 5.4, 2.12], "O70": [6.67, 6.99, 7.01], "Si73": [8.35, 4.69, 2.04], "Si88": [4.53, 11.2, 4.11], "Si97": [6.32, 6.17, 3.41], "Si100": [2.9, 5.88, 3.81], "S108": [4.81, 5.38, 4.75]}}, {"charge": "0", "unpaired_electrons": 0, "lowest_of_the_charges_tried_at_fermi_levels": "above 1.45 eV", "formation_energy_in_r2scan_ev": 4.47, "bonds_of_the_added_S": "Si at 2.06, Si at 2.08 Å", "unpaired_electrons_tried_in_either_method": [0], "starts": {"HSE06": 1, "r²SCAN": 10}, "largest_force_ev_per_angstrom": 0.009, "relaxed_positions_of_atoms_that_moved_over_0.15_angstrom": {"O3": [3.85, 2.78, 5.44], "O4": [10.53, 8.64, 7.56], "O5": [5.81, 7.68, 3.06], "O6": [7.5, 6.2, 4.48], "O27": [7.38, 8.69, 4.93], "O38": [9.5, 5.82, 2.15], "O42": [5.76, 10.27, 3.61], "O45": [9.15, 7.03, 6.13], "O46": [11.26, 11.72, 11.53], "O58": [3.72, 10.38, 5.2], "O59": [6.86, 5.45, 2.1], "O70": [6.69, 7.0, 6.97], "Si88": [4.54, 11.18, 4.09], "Si97": [6.28, 6.18, 3.41], "S108": [4.91, 5.24, 4.63]}}, {"charge": "−1", "unpaired_electrons": 1, "carriers": "on or beside the defect", "formation_energy_in_r2scan_ev": 11.04, "correction_included_in_hse06_ev": 0.32, "bonds_of_the_added_S": "Si at 2.03, Si at 2.34 Å", "atoms_with_most_spin": [{"atom": "Si97", "spin": 0.54, "from_the_added_atom_angstrom": 2.3, "bonds": "O at 1.68, O at 1.69, O at 1.70, S at 2.34 Å"}, {"atom": "S108", "spin": 0.18}, {"atom": "O59", "spin": 0.1, "from_the_added_atom_angstrom": 4.0, "bonds": "Si at 1.59, Si at 1.70 Å"}], "unpaired_electrons_tried_in_either_method": [1], "starts": {"HSE06": 1, "r²SCAN": 12}, "largest_force_ev_per_angstrom": 0.01, "relaxed_positions_of_atoms_that_moved_over_0.15_angstrom": {"O3": [3.9, 2.81, 5.37], "O5": [5.81, 7.54, 2.92], "O6": [7.38, 5.98, 4.42], "O7": [0.21, 7.29, 5.44], "O10": [2.45, 7.86, 0.62], "O12": [8.51, 3.7, 3.26], "O14": [0.84, 6.2, 2.02], "O17": [9.28, 1.48, 11.33], "O18": [7.54, 3.22, 10.36], "O19": [2.31, 5.44, -0.11], "O21": [4.9, 0.47, 4.73], "O24": [11.01, 6.03, 7.6], "O25": [3.48, 11.53, 2.87], "O27": [7.24, 8.51, 4.92], "O29": [8.52, 3.71, 0.67], "O30": [3.3, 5.94, 2.34], "O31": [2.98, -0.21, 10.13], "O32": [3.02, 11.27, 7.46], "O38": [9.75, 5.69, 2.14], "O39": [6.89, 1.57, 12.21], "O41": [0.94, 11.09, 8.93], "O42": [5.67, 10.13, 3.58], "O43": [2.44, 7.42, 4.31], "O46": [11.4, 11.69, 11.5], "O47": [2.11, 4.69, 4.44], "O48": [6.65, 4.48, 8.25], "O58": [3.69, 10.37, 5.19], "O59": [7.14, 5.57, 1.9], "O64": [1.61, 9.34, 6.12], "O70": [6.78, 6.84, 7.03], "Si73": [8.47, 4.7, 1.98], "Si76": [2.23, 6.37, 1.21], "Si77": [8.09, 2.51, 11.69], "Si85": [10.48, 7.26, 6.67], "Si87": [10.74, 6.93, 1.93], "Si88": [4.53, 11.12, 4.06], "Si95": [11.66, 10.62, 10.35], "Si97": [6.17, 5.93, 3.24], "Si100": [3.08, 5.95, 3.96], "Si101": [6.59, 8.82, 3.45], "Si106": [7.55, 7.05, 5.6], "S108": [4.75, 5.74, 5.1]}}], "notes_on_the_results": {"warnings": ["HSE06 often shares a hole between two O in silica, as at five of our six sites of Al there, where spin resonance finds it on one."]}}